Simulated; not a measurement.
{"formula": "Mg10TiSnO8(BO3)4", "space_group": "C2/m", "property": "Mössbauer parameters", "of": {"nucleus": "119Sn"}, "method": {"name": "r²SCAN", "program": "dft", "known_error": "In our tests its isomer shifts missed 27 measured ones by 0.12 mm/s on average, and its splittings were typically a quarter off, and too large for tin(II)."}, "notes": ["The parameters are for atoms at rest. Velocities are for the γ ray of 23.87 keV. The splitting has the sign of eQVzz, for the excited level's tabulated quadrupole moment Q of −132 mb (Stone, IAEA, INDC(NDS)-0833, 2021).", "The isomer shift is against CaSnO₃ or SnO₂, from the density at the nucleus by a straight line that is fitted to the measured shifts of 27 sites. How well it ranks similar crystals hasn't been tested.", "Spin–orbit coupling is left out, which can move the gradients at and beside Sn. In our tests it moved some heavy elements' by next to nothing, and Bi's in Bi₂Se₃ by over half.", "The remaining notes are on the crystal's structure and ground state.", "In a wide-gap oxide of Ti, V, Nb, Ta, Mo or W, the gap in r²SCAN is typically 0 to 15% below the measured edge of absorption, by our tests."], "values": {"sites": {"Sn": {"isomer_shift_mm_per_s": 0.2, "quadrupole_splitting_mm_per_s": -1.48, "Vzz_1e21_V_per_m2": 17.5, "asymmetry": 0.31, "Vzz_axis": "towards a neighbouring O"}}}, "structure": {"cell": {"a": 18.596, "b": 6.065, "c": 15.418, "beta": 126.89}, "sites": [["Mg", "4g", 0, 0.24, 0], ["Mg", "4h", 0, 0.2482, 0.5], ["Mg", "4i", 0.0601, 0, 0.3823], ["Mg", "4i", 0.1776, 0, 0.1192], ["Mg", "4i", 0.2426, 0, 0.9977], ["Mg", "4i", 0.2465, 0, 0.4993], ["Mg", "8j", 0.1383, 0.2546, 0.7812], ["Mg", "8j", 0.1416, 0.2476, 0.2831], ["Ti", "4i", 0.4371, 0, 0.6134], ["Sn", "4i", 0.3222, 0, 0.8841], ["B", "4i", 0.0394, 0, 0.8577], ["B", "4i", 0.1799, 0, 0.637], ["B", "4i", 0.3159, 0, 0.3596], ["B", "4i", 0.4553, 0, 0.1404], ["O", "4i", 0.0468, 0, 0.2386], ["O", "4i", 0.0528, 0, 0.9561], ["O", "4i", 0.0941, 0, 0.5421], ["O", "4i", 0.1117, 0, 0.8532], ["O", "4i", 0.1896, 0, 0.7346], ["O", "4i", 0.2409, 0, 0.3578], ["O", "4i", 0.2562, 0, 0.6422], ["O", "4i", 0.3081, 0, 0.2651], ["O", "4i", 0.3814, 0, 0.1395], ["O", "4i", 0.4026, 0, 0.4586], ["O", "4i", 0.4481, 0, 0.0451], ["O", "4i", 0.4589, 0, 0.7615], ["O", "8j", 0.0163, 0.2679, 0.6426], ["O", "8j", 0.1228, 0.2539, 0.1439], ["O", "8j", 0.1532, 0.2641, 0.4244], ["O", "8j", 0.2321, 0.257, 0.0776]], "relaxed_in": "r²SCAN", "starting_structure": "a calculated one from the Materials Project"}, "ground_state": {"method": "r²SCAN", "program": "dft", "energy_above_hull_meV_per_atom": 0, "magnetic_order": "none"}, "notes_on_the_results": {"notes": ["By Löwdin's projections, Sn's valence shell holds 0.84 s and 1.56 p electrons, of which the p orbital along the axis of Vzz holds 0.49 electrons, and the two across it 0.53 each on average. These counts move charge from anions to cations, so they compare only between sites with like neighbours, and to about 0.03 electron. In our tests an imbalance of under 0.2 electron followed the gradient poorly. In a few test crystals an s electron was worth about +3.6 mm/s of shift, and a p electron −0.4.", "The remaining notes are on the crystal's structure and ground state.", "The crystal's relaxation began in space group P-1 with 72 atoms in the primitive cell, and ended within 0.03 Å of the higher symmetry of space group C2/m."]}, "run_times": {"this_property": ["r²SCAN single point with electric field gradients (72 atoms, 72 k-points): 39 s on 16 vCPUs (AMD EPYC).", "r²SCAN single point (72 atoms, 72 k-points): 2.7 min on 16 vCPUs (Intel Xeon).", "Together these used 54 vCPU-minutes."]}}